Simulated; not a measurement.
{"formula": "Mo2O2(PO4)(P2O7)", "space_group": "Cc", "property": "electric field gradients and quadrupole couplings", "method": {"name": "r²SCAN+U (U = 2.7 eV on Mo)", "program": "dft", "known_error": "In our tests on 74 crystals, none a known magnet or with a U, 83 quadrupole couplings lay typically 10% from the measured ones, but small ones can be far off, and in four salts with nearly degenerate d orbitals Fe's Mössbauer splittings were mostly 1.6 to 3 times too large."}, "notes": ["The gradients are for atoms at rest. Vzz is the tensor's principal value of largest size. A coupling is the size of eQVzz/h, for the isotope's tabulated quadrupole moment Q (Stone, IAEA, INDC(NDS)-0833, 2021). A site's number counts its element's sites in the structure's order.", "The gradients are those of the magnetic state, whose order, uneven filling of the orbitals or slight distortion can give a site a gradient or an asymmetry that the structure's symmetry forbids. Where it makes a site's atoms differ, the largest is given. An NQR line leaves out the hyperfine field of that order, which would split it.", "The remaining notes are on the crystal's structure and ground state.", "The gap in r²SCAN+U may be too narrow, but a U on Mo or W can also open a gap in a crystal that is really a metal.", "r²SCAN+U can choose the wrong magnetic order, or give one to a crystal that really has none.", "A U can give moments to a compound with one d electron that really has none, as it does the metal SrVO₃, and VO₂, whose ions really pair."], "caution": "Some of these results are doubtful; see the notes after them.", "structure": {"cell": {"a": 10.659, "b": 14.664, "c": 8.836, "beta": 126.01}, "sites": [["Mo", "4a", 0, 0.0895, 0], ["Mo", "4a", 0.0079, 0.4092, 0.6561], ["P", "4a", 0.1992, 0.2123, 0.8934], ["P", "4a", 0.253, 0.4921, 0.5808], ["P", "4a", 0.3075, 0.2107, 0.2693], ["O", "4a", 0.0819, 0.1405, 0.8579], ["O", "4a", 0.0908, 0.0099, 0.557], ["O", "4a", 0.1199, 0.4317, 0.5518], ["O", "4a", 0.1433, 0.2811, 0.7434], ["O", "4a", 0.1673, 0.1603, 0.232], ["O", "4a", 0.1811, 0.4506, 0.9004], ["O", "4a", 0.2517, 0.2648, 0.0806], ["O", "4a", 0.3061, 0.4461, 0.245], ["O", "4a", 0.3501, 0.1636, 0.9463], ["O", "4a", 0.3786, 0.2778, 0.4242], ["O", "4a", 0.3805, 0.4319, 0.6099], ["O", "4a", 0.4097, 0.0065, 0.5937], ["O", "4a", 0.4262, 0.1411, 0.2891]], "relaxed_in": "r²SCAN+U (U = 2.7 eV on Mo)", "starting_structure": "a calculated one from the Alexandria database"}, "values": {"sites": {"Mo1": {"Vzz_1e21_V_per_m2": 2.08, "asymmetry": 0.9, "isotope": "95Mo", "quadrupole_coupling_size_MHz": 1.11, "highest_NQR_line_MHz": 0.298}, "Mo2": {"Vzz_1e21_V_per_m2": 5.82, "asymmetry": 0.96, "isotope": "95Mo", "quadrupole_coupling_size_MHz": 3.09, "highest_NQR_line_MHz": 0.823}, "P1": {"Vzz_1e21_V_per_m2": -5.35, "asymmetry": 0.94}, "P2": {"Vzz_1e21_V_per_m2": 2.75, "asymmetry": 0.95}, "P3": {"Vzz_1e21_V_per_m2": -5.81, "asymmetry": 0.99}, "O1": {"Vzz_1e21_V_per_m2": 10.1, "asymmetry": 0.22, "Vzz_axis": "at 15° to its shortest bond (to P)", "isotope": "17O", "quadrupole_coupling_size_MHz": 6.24, "highest_NQR_line_MHz": 1.86}, "O2": {"Vzz_1e21_V_per_m2": -5.38, "asymmetry": 0.08, "Vzz_axis": "towards a neighbouring Mo", "isotope": "17O", "quadrupole_coupling_size_MHz": 3.33, "highest_NQR_line_MHz": 0.998}, "O3": {"Vzz_1e21_V_per_m2": 10.0, "asymmetry": 0.5, "Vzz_axis": "towards a neighbouring P", "isotope": "17O", "quadrupole_coupling_size_MHz": 6.22, "highest_NQR_line_MHz": 1.78}, "O4": {"Vzz_1e21_V_per_m2": 9.12, "asymmetry": 0.23, "Vzz_axis": "towards a neighbouring P", "isotope": "17O", "quadrupole_coupling_size_MHz": 5.64, "highest_NQR_line_MHz": 1.68}, "O5": {"Vzz_1e21_V_per_m2": 9.92, "asymmetry": 0.32, "Vzz_axis": "at 16° to its shortest bond (to P)", "isotope": "17O", "quadrupole_coupling_size_MHz": 6.14, "highest_NQR_line_MHz": 1.81}, "O6": {"Vzz_1e21_V_per_m2": 10.6, "asymmetry": 0.34, "Vzz_axis": "towards a neighbouring P", "isotope": "17O", "quadrupole_coupling_size_MHz": 6.55, "highest_NQR_line_MHz": 1.92}, "O7": {"Vzz_1e21_V_per_m2": 11.9, "asymmetry": 0.62, "Vzz_axis": "at 29° to its shortest bond (to P)", "isotope": "17O", "quadrupole_coupling_size_MHz": 7.36, "highest_NQR_line_MHz": 2.07}, "O8": {"Vzz_1e21_V_per_m2": 10.4, "asymmetry": 0.19, "Vzz_axis": "towards a neighbouring P", "isotope": "17O", "quadrupole_coupling_size_MHz": 6.46, "highest_NQR_line_MHz": 1.92}, "O9": {"Vzz_1e21_V_per_m2": 9.62, "asymmetry": 0.69, "Vzz_axis": "at 15° to its shortest bond (to P)", "isotope": "17O", "quadrupole_coupling_size_MHz": 5.96, "highest_NQR_line_MHz": 1.66}, "O10": {"Vzz_1e21_V_per_m2": 9.05, "asymmetry": 0.15, "Vzz_axis": "towards a neighbouring P", "isotope": "17O", "quadrupole_coupling_size_MHz": 5.6, "highest_NQR_line_MHz": 1.67}, "O11": {"Vzz_1e21_V_per_m2": 10.3, "asymmetry": 0.23, "Vzz_axis": "towards a neighbouring P", "isotope": "17O", "quadrupole_coupling_size_MHz": 6.4, "highest_NQR_line_MHz": 1.9}, "O12": {"Vzz_1e21_V_per_m2": -4.87, "asymmetry": 0.19, "Vzz_axis": "towards a neighbouring Mo", "isotope": "17O", "quadrupole_coupling_size_MHz": 3.01, "highest_NQR_line_MHz": 0.897}, "O13": {"Vzz_1e21_V_per_m2": 10.5, "asymmetry": 0.3, "Vzz_axis": "at 13° to its shortest bond (to P)", "isotope": "17O", "quadrupole_coupling_size_MHz": 6.5, "highest_NQR_line_MHz": 1.92}}}, "ground_state": {"method": "r²SCAN+U", "program": "dft", "energy_above_hull_meV_per_atom": 10, "magnetic_order": "ferromagnetic", "kind_of_order_is_decided_in_this_method": false}, "notes_on_the_results": {"notes": ["By Löwdin's projections, O13's p orbital along the axis of Vzz holds 1.52 electrons, and the two across it 1.76 each on average; O6's p orbital along the axis of Vzz holds 1.52 electrons, and the two across it 1.75 each on average; O7's p orbital along the axis of Vzz holds 1.49 electrons, and the two across it 1.79 each on average. These counts move charge from anions to cations, so they compare only between sites with like neighbours, and to about 0.03 electron. In our tests such counts followed large changes of a gradient, but not always those of about 10%.", "Where the asymmetry is near 1, Vzz's sign and axis say little.", "The remaining notes are on the crystal's structure and ground state.", "The crystal lies 10 meV per atom above another structure of this formula, one from the Materials Project in space group P2_1/c.", "The magnetic order is undecided, since the lowest states are too close to rank with confidence.", "The electrons with a U may settle in several states, and this is the lowest that a search found in this cell."]}, "run_times": {"this_property": ["r²SCAN+U single point with electric field gradients (36 atoms, 80 k-points, spin-polarised): 80 s on 16 vCPUs (AMD EPYC).", "r²SCAN+U single point (36 atoms, 80 k-points, spin-polarised): 1.7 min on 16 vCPUs (AMD EPYC).", "Together these used 49 vCPU-minutes."]}}